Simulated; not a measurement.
{"formula": "W5Ir6Pt", "space_group": "Immm", "property": "Bader charges", "method": {"name": "r²SCAN, with Bader's analysis of the density", "program": "our DFT code", "known_error": "In our tests on over 100 crystals, our DFT code's and VASP's mean charges of an element differed by 0.01 e in the median, and by about 0.3 e at most, in perchlorates, where our DFT code's match a calculation with all the electrons."}, "notes": ["Sites are numbered by element in the order of the structure's list, and are given only where an element's atoms differ by 0.05 e or more.", "A Bader charge is not an oxidation state: in a salt it's usually smaller, and in an alloy it also counts how the atoms share the space.", "Our own script averages the atoms' charges, and gives any maximum of the density on a bond between two like atoms of a non-metal or metalloid to those atoms.", "Electrons between the atoms, as in an electride, count as an atom's unless the density has a maximum there.", "The values leave out spin–orbit coupling."], "values": {"mean_charges_e": {"W": 0.99, "Ir": -0.74, "Pt": -0.54}, "charges_of_unlike_sites_e": {"W1": 0.95, "W2": 1.11, "W3": 0.89, "Ir1": -0.7, "Ir2": -0.76}, "mean_basin_volumes_Å3": {"W": 12.9, "Ir": 16.3, "Pt": 16.1}}, "structure": {"cell": {"a": 3.91, "b": 7.783, "c": 11.71}, "sites": [["W", "2a", 0, 0, 0], ["W", "4i", 0, 0, 0.3293], ["W", "4j", 0.5, 0, 0.1658], ["Ir", "4h", 0, 0.2549, 0.5], ["Ir", "8l", 0, 0.2487, 0.1678], ["Pt", "2d", 0.5, 0, 0.5]], "relaxed_in": "r²SCAN", "starting_structure": "a calculated one from the Alexandria database"}, "ground_state": {"method": "r²SCAN", "program": "our DFT code", "energy_above_hull_meV_per_atom": 67, "magnetic_order": "none"}, "run_times": {"this_property": ["Our DFT code, r²SCAN single point with Bader charges (12 atoms, 540 k-points): 10 s on 16 vCPUs (AMD EPYC)."]}}